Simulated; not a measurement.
{"formula": "Hf3N4", "space_group": "C2/m", "property": "elastic stiffness", "method": {"name": "r²SCAN, from the stresses under strains of about 1% with the atoms relaxed, at 0 K", "program": "dft", "known_error": "In our tests of r²SCAN on semiconductors and insulators without moments, the bulk modulus was typically 6% from the measured one (167 crystals), and the shear modulus 4%, mostly too high (57)."}, "notes": ["The constants are the independent ones, in Voigt's notation, with x along a and y in the plane of a and b.", "The first three moduli are a polycrystal's, as Hill's means of Reuss's and Voigt's bounds, and they give the sound speeds and the Debye temperature. The hydrostatic bulk modulus is a single crystal's, in the limit of zero pressure. The minimum conductivity is Cahill's estimate of what vibrations alone would carry in the same solid fully disordered, at high temperature, and isn't the crystal's.", "An elastically stable crystal can still have unstable vibrations.", "The values leave out spin–orbit coupling.", "The remaining notes are on the crystal's structure and ground state.", "The gap in r²SCAN is typically 20 to 30% too narrow, by our tests."], "values": {"bulk_modulus_GPa": 208, "shear_modulus_GPa": 130, "young_modulus_GPa": 323, "poisson_ratio": 0.24, "elastically_stable": true, "elastic_constants_GPa": {"C11": 353, "C12": 77.3, "C13": 152, "C22": 476, "C23": 89.1, "C33": 414, "C44": 128, "C55": 127, "C66": 105, "C15": -9.7, "C25": -7.6, "C35": -1.1, "C46": 14.4}, "density_g_per_cm3": 10.7, "hydrostatic_bulk_modulus_GPa": 207, "bulk_modulus_bounds_GPa": [207, 209], "shear_modulus_bounds_GPa": [127, 133], "universal_anisotropy_index": 0.28, "bulk_over_shear_modulus": 1.6, "young_moduli_along_x_y_z_GPa": [292, 450, 341], "linear_compressibilities_along_x_y_z_per_TPa": [1.91, 1.54, 1.39], "longitudinal_sound_speed_km_per_s": 5.97, "transverse_sound_speed_km_per_s": 3.49, "mean_sound_speed_km_per_s": 3.87, "debye_temperature_K": 488, "minimum_lattice_thermal_conductivity_W_per_m_K": 1.3}, "measured": ["Measured on Hf3N4 (cubic (c-Hf3N4), I-43d): bulk modulus 227 GPa.", "Measured on Hf3N4 (phase not stated): bulk modulus 227 GPa.", "Measured on Hf3N4 (cubic (c-Hf3N4), I-43d): density 13.06 g/cm³."], "structure": {"cell": {"a": 10.579, "b": 3.201, "c": 5.631, "beta": 105.48}, "sites": [["Hf", "2a", 0, 0, 0], ["Hf", "4i", 0.2272, 0, 0.7262], ["N", "4i", 0.1547, 0, 0.3401], ["N", "4i", 0.3799, 0, 0.1098]], "relaxed_in": "r²SCAN", "starting_structure": "a calculated one from the Open Quantum Materials Database"}, "ground_state": {"method": "r²SCAN", "program": "dft", "energy_above_hull_meV_per_atom": 0, "magnetic_order": "none"}, "run_times": {"this_property": ["r²SCAN relaxation in a fixed cell for the elastic constants, 5 runs (7 atoms, 200 k-points): from 8 s (1 step) to 20 s (5 steps) on 4 vCPUs (AMD EPYC), summing to 83 s.", "r²SCAN relaxation in a fixed cell for the elastic constants, 4 runs (7 atoms, 200 k-points): from 9 s (4 steps) to 12 s (5 steps) on 16 vCPUs (AMD EPYC), summing to 43 s.", "Together these used 17 vCPU-minutes."]}}